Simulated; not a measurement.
{"formula": "NiPd", "space_group": "C2/m", "property": "relaxed structure and formation energy", "method": {"name": "r²SCAN", "program": "dft", "known_error": "On magnetic metals in our tests, it missed measured formation enthalpies by 0.08 eV per atom and volumes by 2% on average. Its competing phases and elements may have used one too. Put on one zero, their energies agreed within 0.13 meV per atom in nine of ten, but about one magnetic run in fifty ended in another state."}, "notes": ["A learned potential took the relaxation's first steps, and DFT finished it. No distortion of lower symmetry was looked for, except any that an order of spins or orbitals brings, so the crystal may be unstable against one.", "The hull is built from a list of measured and predicted phases of these elements, in the same method. Most of those were relaxed by a learned potential and then loosely by DFT, which in a few left the potential's cell as it was.", "In our tests the cohesive energies of 22 transition metals missed by 0.4 eV per atom on average, and a compound carries its elements' errors in proportion.", "The states at the Fermi level are averaged over about 0.1 eV.", "The formation energy is relative to ferromagnetic fcc Ni and fcc Pd (ferromagnetic in r²SCAN, unlike the real metal; the moments lower it by about 10 meV per atom).", "r²SCAN can give a metal moments that are too large, or that the real one lacks, and can choose the wrong order."], "values": {"formation_energy_eV_per_atom": 0.029, "energy_above_hull_meV_per_atom": 44, "cohesive_energy_eV_per_atom": 4.35, "band_gap_eV": 0.0, "states_at_fermi_level_per_eV_per_atom": 1.09, "unenhanced_sommerfeld_coefficient_mJ_per_K2_per_mol_of_atoms": 2.57, "density_g_per_cm3": 10.62, "volume_Å3_per_atom": 12.91, "magnetic_order": "ferromagnetic", "kind_of_order_is_decided_in_this_method": true, "net_moment_μB_per_formula_unit": 1.14, "dimensions_of_bonding": 3, "is_polar": false, "nearest_neighbours_Å": {"Ni–Ni": 2.46, "Ni–Pd": 2.58}, "neighbours": {"Ni": "5 Ni (2 at 2.46, 2 at 2.67 and 1 at 2.91 Å) and 7 Pd at 2.58 to 2.66 Å [cuboctahedron]", "Pd": "7 Ni at 2.58 to 2.66 Å and 5 Pd (2 at 2.67, 1 at 2.71 and 2 at 2.76 Å) [cuboctahedron]"}, "lowest_mixture_of_other_formulas": [{"formula": "NiPd3", "space_group": "P4/mmm", "share_of_atoms": 0.667, "formation_energy_eV_per_atom": -0.023, "structure_is_by_analogy": true}, {"formula": "Ni", "share_of_atoms": 0.333}], "energy_above_that_mixture_meV_per_atom": 44}, "structure": {"cell": {"a": 8.85, "b": 2.673, "c": 4.493, "beta": 103.73}, "sites": [["Ni", "4i", 0.1364, 0, 0.372], ["Pd", "4i", 0.3831, 0, 0.1481]], "relaxed_in": "r²SCAN", "before_relaxation": {"source": "a calculated one from the Alexandria database", "space_group": "C2/m", "cell": {"a": 8.945, "b": 2.707, "c": 4.522, "beta": 103.5}, "sites": [["Ni", "4i", 0.1356, 0, 0.3708], ["Pd", "4i", 0.3827, 0, 0.148]]}}, "notes_on_the_results": {"notes": ["Another structure of this formula, one from the Materials Project in space group R-3m, lies 5 meV per atom above the crystal, which counts as a tie, and its volume is about 2% larger."]}, "run_times": {"relaxation_and_ground_state": ["The learned potential PET-OMat, first guess at the structure, which DFT may not use (4 atoms): 9 s on 4 vCPUs (AMD EPYC).", "r²SCAN single point, 10 runs: from 6 s (4 atoms, 160 k-points, spin-polarised) to 42 s (4 atoms, 640 k-points, spin-polarised, light settings) on 4 vCPUs (AMD EPYC), summing to 3.0 min.", "r²SCAN single point, 6 runs (spin-polarised): from 10 s (8 atoms, 320 k-points, light settings) to 19 s (8 atoms, 900 k-points) on 16 vCPUs (AMD EPYC), summing to 85 s.", "r²SCAN relaxation, 5 runs (spin-polarised): from 17 s (8 atoms, 450 k-points, 5 steps) to 48 s (4 atoms, 4,320 k-points, 6 steps) on 16 vCPUs (AMD EPYC), summing to 2.1 min.", "r²SCAN single point with band energies, 2 runs (4 atoms, 4,320 k-points, bands at 574 k-points, spin-polarised): 22 to 34 s each on 16 vCPUs (AMD EPYC).", "Together these used 84 vCPU-minutes."]}}